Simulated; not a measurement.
{"formula": "Hf2Ir3Al", "space_group": "P6_3/mmc", "property": "Mössbauer parameters", "of": {"nucleus": "193Ir"}, "method": {"name": "r²SCAN", "program": "dft", "known_error": "These runs use's own PAW data, which differ from the ground state's."}, "notes": ["Spin–orbit coupling is left out, which can move the gradients at and beside Hf and Ir. In our tests it moved some heavy elements' by next to nothing, and Bi's in Bi₂Se₃ by over half."], "values": {"sites": {"Ir": {"isomer_shift_mm_per_s": 0.72, "quadrupole_splitting_mm_per_s": -3.97, "Vzz_1e21_V_per_m2": -24.6, "asymmetry": 0.53, "Vzz_axis": "at right angles to c"}}}, "structure": {"cell": {"a": 5.379, "c": 7.808}, "sites": [["Hf", "4f", "1/3", "2/3", 0.057], ["Ir", "6h", 0.8304, 0.6608, 0.25], ["Al", "2a", 0, 0, 0]], "relaxed_in": "r²SCAN", "starting_structure": "a calculated one from the Open Quantum Materials Database"}, "ground_state": {"method": "r²SCAN", "program": "dft", "energy_above_hull_meV_per_atom": 87, "magnetic_order": "none"}, "notes_on_the_results": {"notes": ["The parameters are for atoms at rest. Velocities are for the γ ray of 73 keV. The splitting has the sign of eQVzz, for the ground level's tabulated quadrupole moment Q of +751 mb (Stone, IAEA, INDC(NDS)-0833, 2021).", "By Löwdin's projections in the DFT code, Ir's d orbitals hold 8.01 electrons, and dxy + dx²−y² − (dxz + dyz)/2 − dz² is +0.10, with z along the axis of Vzz. These counts move charge from anions to cations, so they compare only between sites with like neighbours, and to about 0.03 electron. A positive imbalance makes Vzz more positive, but uneven p orbitals, which aren't counted, often outweigh it.", "The isomer shift is against Ir metal, from the density at the nucleus by a straight line that is fitted to the measured shifts of 7 sites. So few sites make the known error itself unsure, and five of them are complex ions, which we calculated in salts of our own choice."]}, "run_times": {"this_property": ["r²SCAN single point with electric field gradients (12 atoms, 1,152 k-points): 36 s on 4 vCPUs (Intel Xeon).", "r²SCAN single point with electric field gradients on a coarser k-mesh as a check (12 atoms, 567 k-points): 19 s on 4 vCPUs (Intel Xeon).", "r²SCAN single point (12 atoms, 567 k-points): 46 s on 4 vCPUs (Intel Xeon).", "Together these used 6.7 vCPU-minutes."]}}